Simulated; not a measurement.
{"formula": "SrMg3Sn2", "space_group": "C2/m", "property": "orbital make-up of the electronic states", "method": {"name": "r²SCAN, with Löwdin's projections of the states", "program": "our DFT code", "known_error": "In our tests on 61 crystals, our DFT code and VASP agreed within 0.05 eV on a centre and 1 point on a share nine times in ten, but another choice of orbitals often changes a share by 10 to 60% of itself, and typically moves a centre by 0.1 eV, or by 0.3 for an early metal's d and 0.7 for a metal's p."}, "notes": ["Our DFT code projects the states on free atoms' orbitals, made orthogonal by Löwdin's method, and our own script averages over energy, so counts and shares are approximate.", "A shell's centre is the mean energy of the middle 80% of its filled states, over all its element's atoms, and its marks are the means around their 10% and 90% points. Its count includes its share of the bonds, so a formally empty shell has one too.", "Energies are from the Fermi level, and states are counted down to −17 eV. A shell may have gaps between its marks, so its centre is a mean and needn't be a level. Weight in a distant band can pull a mark far out, and the centre too.", "Densities of states are of both spins, and are converged to about 5%, except beside narrow peaks and in dips. Those at the Fermi level are averaged over about 0.1 eV, so beside a steep edge they take in its tail.", "The rest of the states lies in shells that aren't named, such as most elements' outer s, or in no orbital, as between the atoms. Most metals' empty p shells aren't projected on, so their neighbours' counts and shares take in part of that weight.", "The empty d shell of Sr is projected on for the shares, and not for the counts.", "The d shell of Sr is wide enough to take in part of the neighbours' states, so its weight at the Fermi level can be too high.", "These states are calculated without spin–orbit coupling, which would split Sn 5p."], "structure": {"cell": {"a": 18.898, "b": 4.605, "c": 11.585, "beta": 104.32}, "sites": [["Sr", "2a", 0, 0, 0], ["Sr", "4i", 0.1556, 0, 0.7052], ["Mg", "2d", 0, 0.5, 0.5], ["Mg", "4i", 0.0419, 0, 0.3497], ["Mg", "4i", 0.2116, 0, 0.3882], ["Mg", "4i", 0.324, 0, 0.0268], ["Mg", "4i", 0.3775, 0, 0.7891], ["Sn", "4i", 0.1974, 0, 0.134], ["Sn", "4i", 0.3562, 0, 0.5297], ["Sn", "4i", 0.4655, 0, 0.2098]], "relaxed_in": "r²SCAN", "starting_structure": "a calculated one from the Alexandria database"}, "values": {"filled_shells": {"Sn 5s": {"electrons_per_atom": 1.7, "centre_eV": -7.33, "lower_mark_eV": -8.5, "upper_mark_eV": -3.9}, "Sn 5p": {"electrons_per_atom": 4.3, "centre_eV": -2.02, "lower_mark_eV": -4.1, "upper_mark_eV": -0.5}}, "states_at_the_fermi_level_per_eV_per_atom": 0.26, "mean_states_per_eV_per_atom_in_ranges_from_the_fermi_level": {"−1.5 to 0 eV": 0.48, "−0.3 to 0 eV": 0.35, "0 to 0.3 eV": 0.22, "0 to 1.5 eV": 0.26}, "shares_at_the_fermi_level_percent": {"Sn 5p": 67, "Sr 4d": 15, "Sn 5s": 2, "the rest": 17}, "states_at_the_fermi_level_per_eV_per_atom_of_its_element": {"Sr 4d": 0.24, "Sn 5s": 0.013, "Sn 5p": 0.53}}, "ground_state": {"method": "r²SCAN", "program": "our DFT code", "energy_above_hull_meV_per_atom": 35, "magnetic_order": "none"}, "notes_on_the_results": {"notes": ["Within 1.5 eV of the Fermi level the density of states, per eV and atom and averaged over about 0.1 eV, is highest (0.62) at −1.45 eV. Within 1.5 eV of the Fermi level it is lowest (0.11) at +0.50 eV."]}, "run_times": {"this_property": ["Our DFT code, r²SCAN single point with density of states, 2 runs (18 atoms, 256 k-points, 1,350-point k-mesh for the density of states): 2.3 to 2.9 min each on 16 vCPUs (AMD EPYC).", "Of these, the runs added for the analysis of the shells (methods run: r²SCAN) used 46 vCPU-minutes.", "Of these, the runs added for the analysis of the Fermi level (methods run: r²SCAN) used 37 vCPU-minutes.", "A calculation may also rest on runs that weren't added for it."]}}